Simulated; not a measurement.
{"formula": "Sr3Rh2Zn9", "space_group": "Immm", "property": "plasma frequency and Fermi velocity", "method": {"name": "r²SCAN", "program": "The DFT code and BoltzTraP2 26.3.1", "known_error": "In our tests on 28 metals, its plasma frequencies missed the measured ones by 13% in the median and were mostly too high, most of all in the magnets Fe and FeSn, at 1.7 and 2.6 times the measured."}, "notes": ["BoltzTraP2 interpolated the bands from 901 irreducible k-points. The sums over the Fermi surface are at 300 K, without spin–orbit coupling. The plasma frequency is Drude's, unscreened. All electrons are taken to have one mean free path λ, which isn't calculated. Correlations that make electrons heavier are left out."], "values": {"plasma_frequency_eV": 3.59, "rms_fermi_velocity_1e5_m_per_s": 4.79, "resistivity_times_mean_free_path_1e-16_ohm_m2": 19.8, "lowest_plasma_frequency_eV": 2.76, "highest_plasma_frequency_eV": 4.79, "resistivity_times_mean_free_path_along_best_axis_1e-16_ohm_m2": 11.8, "resistivity_times_mean_free_path_along_worst_axis_1e-16_ohm_m2": 31.3}, "structure": {"cell": {"a": 4.291, "b": 9.548, "c": 13.453}, "sites": [["Sr", "2a", 0, 0, 0], ["Sr", "4i", 0, 0, 0.2981], ["Rh", "4h", 0, 0.177, 0.5], ["Zn", "2d", 0.5, 0, 0.5], ["Zn", "8l", 0, 0.2827, 0.1099], ["Zn", "8l", 0, 0.346, 0.3479]], "relaxed_in": "r²SCAN", "starting_structure": "a calculated one from the Alexandria database"}, "ground_state": {"method": "r²SCAN", "program": "dft", "energy_above_hull_meV_per_atom": 44, "magnetic_order": "none"}, "notes_on_the_results": {"notes": ["The plasma frequency is 4.79 eV along a, 2.84 along c and 2.76 along b, with a root mean square of 3.59. On their own k-mesh, these sums have 0.42 states per eV and atom at the Fermi level.", "The resistivity times λ is 11.8 × 10⁻¹⁶ Ω m² along a, 28.7 along b and 31.3 along c, with a harmonic mean of 19.8."]}, "run_times": {"this_property": ["r²SCAN single point with band energies, 7 runs (14 atoms, 160 k-points): from 15 s (bands at 54 k-points) to 43 s (bands at 901 k-points) on 16 vCPUs (AMD EPYC), summing to 2.9 min.", "BoltzTraP2, band interpolation and Boltzmann transport, 4 runs (14 atoms, 7 bands): from 3 s (54 irreducible k-points) to 6 s (901 irreducible k-points) on 4 vCPUs (AMD EPYC), summing to 16 s.", "Together these used 47 vCPU-minutes."]}}